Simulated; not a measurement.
{"formula": "(NO2)ClO4", "space_group": "C2/c", "property": "effective masses", "method": {"name": "r²SCAN+rVV10 without spin–orbit coupling or phonons, as the bare bands' conductivity masses, averaged over each edge's carriers at 300 K", "program": "The DFT code and BoltzTraP2 26.3.1"}, "notes": ["A carrier's mass is the harmonic mean over directions.", "The distance to the next band is the least at one k-point, among the states within 0.1 eV of the edge.", "Values are capped at 50 mₑ. A heavier mass is only rough, and the interpolation's noise can make it far too light.", "Coordinates of k are in the reciprocal axes of the conventional cell.", "The remaining notes are on the crystal's structure and ground state.", "In a crystal of molecules, the gap in r²SCAN+rVV10 was typically 35 to 45% narrower than by G₀W₀ in our tests."], "caution": "Some of these results are doubtful; see the notes after them.", "values": {"electron_mass_mₑ": 37, "electron_masses_by_direction_mₑ": {"at 2° from [101]": 14, "at 16° from [10−1]": "over 50", "along b": "over 50"}, "electron_density_of_states_mass_mₑ": 35, "effective_density_of_conduction_states_at_300_K_per_cm3": 5.2e+21, "conduction_bottom_at": "near k = (0.33, 0.04, −0.17)", "distance_to_the_next_conduction_band_eV": 0.0, "hole_mass_mₑ": 15, "hole_masses_by_direction_mₑ": {"along b": 13, "at 16° from c": 14, "at 16° from the normal to the bc plane": 17}, "hole_density_of_states_mass_mₑ": 19, "effective_density_of_valence_states_at_300_K_per_cm3": 2.1e+21, "valence_top_at": "near k = (0, 0.43, 0)", "distance_to_the_next_valence_band_eV": 0.0}, "structure": {"cell": {"a": 8.924, "b": 6.95, "c": 7.124, "beta": 113.81}, "sites": [["N", "4e", 0, 0.1666, 0.25], ["Cl", "4e", 0, 0.6801, 0.25], ["O", "8f", 0.0539, 0.1956, 0.6249], ["O", "8f", 0.134, 0.439, 0.8803], ["O", "8f", 0.1355, 0.1664, 0.2972]], "relaxed_in": "r²SCAN+rVV10", "starting_structure": "a calculated one from the Materials Project"}, "ground_state": {"method": "r²SCAN+rVV10", "program": "dft", "energy_above_hull_meV_per_atom": 123, "magnetic_order": "none"}, "notes_on_the_results": {"notes": ["Electrons, whose edge lies at a point near k = (0.33, 0.04, −0.17): 14.5 mₑ at 2° from [101], 110 at 16° from [10−1] and 450 along b, with a harmonic mean of 37.3. Their density-of-states mass, with all bands and valleys, is 35.2 mₑ. At the edge's own wavevector, the next band lies 0.10 eV higher. Among the states within 0.1 eV of the edge, that vertical distance falls to zero.", "HSE06 puts the conduction bottom at Γ, so the electrons' masses may differ from these.", "A check of the slopes at some points suggests that the interpolation makes the electrons about 11% too heavy."], "on_the_method": {"known_error": "We have no test on crystals of molecules or on bands as narrow as its electrons' and holes', whose masses depend strongly on the functional, and whose real carriers often hop as small polarons."}}, "run_times": {"this_property": ["r²SCAN+rVV10 single point with band energies, 4 runs (16 atoms, 48 k-points): from 7 s (bands at 80 k-points) to 12 s (bands at 320 k-points) on 16 vCPUs (AMD EPYC), summing to 39 s.", "r²SCAN+rVV10 single point with band energies, 2 runs (16 atoms, 48 k-points): 7 s (bands at 1 k-point) and 9 s (bands at 28 k-points) on 4 vCPUs (AMD EPYC).", "BoltzTraP2, band interpolation and Boltzmann transport (16 atoms, 10 bands, 367 irreducible k-points): 7 s on 4 vCPUs (AMD EPYC).", "Together these used 12 vCPU-minutes."]}}